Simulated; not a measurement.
{"formula": "AgCuGa2O4", "space_group": "P-6m2", "property": "point defect", "of": {"defect": "Mg on Ga's site"}, "method": {"name": "HSE06 supercell at one k-point, with the atoms held where r²SCAN left them after a search in PBEsol, and corrected for its size", "program": "VASP 6.6.1, with our DFT code for the band gap and the permittivities, and pydefect 0.10.1 for the correction"}, "notes": ["Charges from +1 to −1 were calculated, in a supercell of 96 atoms whose images lie 10.3 Å apart. There, at one mean-value k-point, away from Γ, VASP relaxed eight defect structures with PBEsol, and then, with r²SCAN, the best at each charge that the defect held. A relaxation stops, often at its first step in the second functional, once it is predicted to gain under 4 meV more in the first or 8 meV in the second, and that gain is counted. One that runs out of steps may have up to 50 meV left. The size correction (after Kumagai and Oba) uses a static permittivity of 7.6 to 11.6 by axis.", "Only the nearest neighbours are listed, so longer bonds may be left out.", "The remaining notes are on the crystal's structure and ground state.", "r²SCAN binds monovalent Cu in oxides too weakly against divalent Cu and the metal, by about 0.1 eV for each Cu atom in our test against measurement. So it makes Cu₂O unstable against CuO and Cu, though the real one is stable.", "r²SCAN puts Cu's and Ag's filled d levels too high, so such a compound's gap is typically 0.8 to 1.5 eV too narrow, and can close."], "caution": "Some of these results are doubtful; see the notes after them.", "values": {"host_band_gap_eV": 1.64, "stable_charges": [0, -1], "transition_levels": [{"charges": "0/-1", "above_valence_band_eV": null, "below_conduction_band_eV": null}]}, "structure": {"cell": {"a": 2.976, "c": 11.924}, "sites": [["Ag", "1a", 0, 0, 0], ["Cu", "1d", "1/3", "2/3", 0.5], ["Ga", "2i", "2/3", "1/3", 0.2605], ["O", "2g", 0, 0, 0.1763], ["O", "2h", "1/3", "2/3", 0.3449]], "relaxed_in": "r²SCAN", "starting_structure": "a calculated one from the Open Quantum Materials Database"}, "ground_state": {"method": "r²SCAN", "program": "our DFT code", "energy_above_hull_meV_per_atom": 31, "magnetic_order": "none"}, "notes_on_the_results": {"notes": ["VASP then ran HSE06 on two of the defect's structures and on the perfect cell, with the atoms held. Those are the states that were stable in r²SCAN or might become so, and the hybrid hasn't tested any other charge. The valence-band top is the perfect cell's highest level, moved by r²SCAN's step from its k-point to the true top, and the gap of 1.6 eV is HSE06's by our DFT code.", "A carrier is widely spread in the hybrid. In so small a cell its exchange with itself and the size correction then make its level too deep, so that isn't settled. In our tests such acceptors came out 0.15 to 0.35 eV deeper than measured.", "As the Fermi level rises through the gap, the defect's charge goes from 0 to −1. (0/−1) isn't settled, and came out 0.41 eV above the valence-band top and 1.23 eV below the conduction-band bottom. No positive state was found to be stable in the gap.", "Counting from the valence-band top, the study from r²SCAN's energies, in the same gap, has (0/−1) not settled.", "At a charge of −1, it has 6 O at 2.05 Å, where Ga had 6 O at 1.99 Å. At a charge of 0, with one unpaired electron and 71% of the atoms' spin on four Cu, it has 6 O at 2.05 Å, where Ga had 6 O at 1.99 Å.", "At a charge of 0 a carrier has a wide orbital, which in so small a cell gains up to 0.12 eV too much by exchange with itself, so it may be bound that much less."], "on_the_method": {"known_error": "Only two deep acceptors' levels were checked, which were 0.06 and 0.13 eV deeper than measured."}}, "run_times": {"this_property": ["Our DFT code, r²SCAN single point (8 atoms, 128 k-points): 8 s on 4 vCPUs (AMD EPYC).", "Our DFT code, HSE06 single point with band energies (8 atoms, 243 k-points, bands at 4 k-points): 70 s on 16 vCPUs (AMD EPYC).", "Our DFT code, r²SCAN single point with band energies (8 atoms, 300 k-points, bands at 4 k-points): 6 s on 4 vCPUs (AMD EPYC).", "Our DFT code, r²SCAN DFPT Γ-point phonons, permittivity and Born charges with their ground state (8 atoms, 363 k-points, further k-points of its own for the field's response): 34 s on 16 vCPUs (AMD EPYC).", "pydefect, finite-size charge corrections, 8 runs: 2 to 4 s each on 4 vCPUs, summing to 24 s.", "Its runs, timed or not, include those on the perfect crystal, and the semilocal search for the defect's structures."]}}